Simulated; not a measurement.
{"material": "Au(001) on Hf-ended SrHfO₃(101) (orthorhombic perovskite structure)", "family": "metal films on oxides and halides", "design": {"metal": "Au(001)", "substrate": "SrHfO3(101):Hf"}, "interface": "Au(001) on Hf-ended SrHfO₃(101) (orthorhombic perovskite structure)", "metal_structure": "fcc", "model": "A clean film on a clean face, at 0 K. It is strained to a common cell with at least six of its atoms to a layer, and never to a smaller one or a multiple of that, even where the two lattices match, so it usually meets the face at many different sites. The work of adhesion is the work to part them, or twice the metal's surface energy if that is less. The contact angle follows from it by the Young–Dupré equation.", "method": "r²SCAN+rVV10 with PAW at 450 eV, in the DFT code. The learned potential PET-MAD searched for the face's reconstruction and the film's placing, and DFT relaxed the lowest that it found, with the ceramic's lower half held and the film's outer layers rigid. There is no dipole correction. Each material's crystal and surface energy, and an insulator's band edges, were calculated once beforehand, and aren't among this design's timed runs.", "check_against_measurements": {"summary": "The work of adhesion was compared with published wetting, mostly read at second hand (Harding 1970, Ogino 1973, Li 1992, Gladkikh 2015, and others). Nearly all is of liquid drops, whose works were divided by 0.78, the median ratio of the liquids' measured tensions to the calculated surface energies. On 46 pairs, changes were 0.73 J/m² off, against 0.84 for predicting none, but changes of substrate alone were no better than predicting none, and Fe, Co and Ni on silica came out about 1 J/m² too low. So the least change is supported only for a change of metal. A single contact angle, fitted to all pairs, does better, at 0.60. Pairs that reacted in the laboratory were left out, though some are allowed here, such as Ti on MgO. The angle was not scored, and the height and the barrier are unchecked. Three pairs that were found later, on Y₂O₃ and BaTiO₃, were missed by 0.4 to 0.6 J/m², and leave those figures nearly as they are. Only 16 of the listed crystals were compared, so the rest are unchecked, as are films of Sb, Bi and compounds.", "properties": {"work of adhesion": {"bar": "missed, with an error in a change of 0.73 J/m² where at most 0.45 was allowed, and 73% of signs right where 80% were needed", "least_change_taken_as_resolved": "0.8 J/m²"}}, "failed": {"a work of adhesion's change between two substrates": "an error in a change of 0.68 J/m², against a bar of 0.45 and 0.60 for predicting no change"}}, "warnings": ["This face's ending names its highest atoms, or an ionic crystal's highest cation, which needn't make up its whole outer plane."], "work_of_adhesion_J_per_m2": 1.23, "work_to_part_J_per_m2": 1.23, "work_to_part_before_sides_relax_J_per_m2": 1.41, "work_to_part_by_PET_MAD_J_per_m2": 0.64, "given_back_as_sides_relax_J_per_m2": {"film": 0.01, "ceramic": 0.17}, "contact_angle_degrees": 97, "metal_surface_energy_J_per_m2": 1.39, "ceramic_surface_energy_mean_of_both_faces_J_per_m2": 1.5, "first_layer_above_highest_ceramic_atom_angstrom": 2.29, "first_layer_to_nearest_ceramic_atom": {"Au–O": {"least_angstrom": 2.3, "mean_angstrom": 2.63, "film_atoms": 8, "film_atoms_near_the_least": 4, "near_means_within_angstrom": 0.35}, "Au–Hf": {"least_angstrom": 3.24, "mean_angstrom": 3.25, "film_atoms": 8, "film_atoms_near_the_least": 8, "near_means_within_angstrom": 0.35}, "Au–Sr": {"least_angstrom": 4.79, "mean_angstrom": 4.86, "film_atoms": 8, "film_atoms_near_the_least": 8, "near_means_within_angstrom": 0.35}}, "in_the_top_angstrom_of_a_cell_of_the_bare_face": "8 O and 4 Hf", "area_angstrom2": 66.4, "film_principal_strains": [-0.0054, -0.0075], "angle_as_laid_between_film_shortest_in_plane_bond_and_face_shortest_repeat_degrees": 44.9, "k_mesh": [3, 3, 1], "electron_barrier_with_HSE06_edges_eV": 3.0, "ceramic_HSE06_gap_on_its_mesh_eV": 5.88, "barrier_range_over_the_middle_atoms_eV": 0.14, "barrier_definition": "The bulk's HSE06 conduction edge, lined up on the electrostatic potential at the slab's middle atoms, less the slab's r²SCAN+rVV10 Fermi level. The range is the span of those atoms' line-ups. That span is between single sites of a thin, relaxed slab, and isn't the mean's error. In 173 test designs the innermost atoms alone moved the mean by at most about 0.25 eV.", "bulk_HSE06_and_r2SCAN_edges_seconds_on_16_CPUs": 79, "crystals": ["SrHfO₃ is indexed in Pnma, with a = 5.781 Å, b = 8.139 Å, c = 5.754 Å, as DFT relaxed it. It started from the Materials Project's entry mp-3378, which PET-MAD relaxed first."], "registry": "Every atom of the first layer ends atop one O of the ceramic, within 0.08 Å sideways.", "structure_relaxed_by_PET_MAD": {"cell_angstrom": [[0.0, -8.139, 0.0], [8.156, 0.0, 0.0], [0.0, 0.0, 29.991]], "elements": ["O", "O", "O", "O", "Hf", "Hf", "Hf", "Hf", "O", "O", "O", "O", "Sr", "Sr", "O", "O", "O", "O", "Sr", "Sr", "O", "O", "O", "O", "Hf", "Hf", "Hf", "Hf", "O", "O", "O", "O", "Sr", "Sr", "O", "O", "O", "O", "Sr", "Sr", "O", "O", "O", "O", "Hf", "Hf", "Hf", "Hf", "O", "O", "O", "O", "Sr", "Sr", "O", "O", "O", "O", "Sr", "Sr", "Au", "Au", "Au", "Au", "Au", "Au", "Au", "Au", "Au", "Au", "Au", "Au", "Au", "Au", "Au", "Au", "Au", "Au", "Au", "Au", "Au", "Au", "Au", "Au", "Au", "Au", "Au", "Au", "Au", "Au", "Au", "Au"], "positions_angstrom": [[2.05, -2.036, 15.865], [4.117, -4.111, 15.795], [4.117, -8.099, 15.807], [6.253, -6.106, 15.818], [2.056, 0.004, 15.667], [6.179, -8.165, 15.664], [6.178, -4.049, 15.666], [2.056, -4.077, 15.67], [6.146, -2.036, 15.282], [0.04, -0.037, 15.297], [0.04, -4.034, 15.302], [2.027, -6.105, 15.301], [4.091, -6.104, 13.828], [-0.045, -6.104, 13.768], [2.313, -3.778, 13.69], [2.32, -0.291, 13.69], [5.9, -7.863, 13.686], [5.906, -4.349, 13.686], [0.138, -2.037, 13.692], [4.199, -2.037, 13.681], [6.397, -2.035, 11.994], [0.048, -4.38, 11.861], [0.049, -7.83, 11.864], [2.442, -6.104, 11.868], [6.169, -0.014, 11.625], [2.085, -0.002, 11.628], [2.085, -4.068, 11.628], [6.17, -4.057, 11.625], [1.748, -2.034, 11.405], [4.126, -0.297, 11.386], [4.126, -3.772, 11.389], [5.937, -6.104, 11.305], [8.139, -6.105, 9.743], [4.013, -6.105, 9.701], [6.409, -3.755, 9.592], [6.409, -0.316, 9.592], [1.866, -7.838, 9.585], [1.866, -4.372, 9.586], [4.247, -2.035, 9.549], [0.141, -2.035, 9.475], [2.399, -2.035, 7.832], [4.136, -4.447, 7.738], [4.136, -7.763, 7.739], [6.572, -6.105, 7.79], [2.1, -8.119, 7.498], [2.1, -4.092, 7.498], [6.171, -0.013, 7.513], [6.171, -4.058, 7.513], [5.749, -2.035, 7.35], [0.062, -0.373, 7.348], [0.062, -3.698, 7.348], [1.788, -6.105, 7.154], [4.154, -6.105, 5.717], [7.92, -6.105, 5.688], [2.281, -3.724, 5.5], [2.281, -0.348, 5.5], [6.045, -7.808, 5.519], [6.045, -4.402, 5.519], [0.37, -2.035, 5.574], [4.061, -2.036, 5.59], [6.214, -10.171, 18.245], [4.135, -8.132, 18.2], [10.203, -10.171, 18.228], [8.204, -8.137, 18.262], [6.215, -6.1, 18.215], [4.132, -12.211, 18.202], [10.191, -6.1, 18.252], [8.205, -12.203, 18.263], [6.137, -12.212, 20.327], [4.123, -10.168, 20.282], [10.272, -12.194, 20.328], [8.215, -10.167, 20.35], [6.137, -8.124, 20.326], [4.13, -6.1, 20.283], [10.272, -8.142, 20.327], [8.192, -6.098, 20.35], [6.166, -10.168, 22.441], [4.126, -8.133, 22.441], [10.244, -10.168, 22.441], [8.205, -8.133, 22.441], [6.166, -6.098, 22.441], [4.126, -12.202, 22.441], [10.244, -6.098, 22.441], [8.205, -12.202, 22.441], [6.166, -12.202, 24.491], [4.126, -10.168, 24.491], [10.244, -12.202, 24.491], [8.205, -10.168, 24.491], [6.166, -8.133, 24.491], [4.126, -6.098, 24.491], [10.244, -8.133, 24.491], [8.205, -6.098, 24.491]]}, "structure_relaxed_by_DFT": {"cell_angstrom": [[0.0, -8.139, 0.0], [8.156, 0.0, 0.0], [0.0, 0.0, 29.991]], "elements": ["O", "O", "O", "O", "Hf", "Hf", "Hf", "Hf", "O", "O", "O", "O", "Sr", "Sr", "O", "O", "O", "O", "Sr", "Sr", "O", "O", "O", "O", "Hf", "Hf", "Hf", "Hf", "O", "O", "O", "O", "Sr", "Sr", "O", "O", "O", "O", "Sr", "Sr", "O", "O", "O", "O", "Hf", "Hf", "Hf", "Hf", "O", "O", "O", "O", "Sr", "Sr", "O", "O", "O", "O", "Sr", "Sr", "Au", "Au", "Au", "Au", "Au", "Au", "Au", "Au", "Au", "Au", "Au", "Au", "Au", "Au", "Au", "Au", "Au", "Au", "Au", "Au", "Au", "Au", "Au", "Au", "Au", "Au", "Au", "Au", "Au", "Au", "Au", "Au"], "positions_angstrom": [[2.069, -2.034, 15.881], [4.122, -4.133, 15.77], [4.122, -8.073, 15.791], [6.281, -6.104, 15.826], [2.062, 0.007, 15.633], [6.184, -8.167, 15.633], [6.183, -4.042, 15.635], [2.063, -4.076, 15.635], [6.136, -2.035, 15.253], [0.045, -0.048, 15.278], [0.045, -4.021, 15.284], [2.023, -6.104, 15.278], [4.094, -6.102, 13.804], [-0.052, -6.102, 13.753], [2.315, -3.759, 13.676], [2.325, -0.311, 13.678], [5.907, -7.846, 13.676], [5.917, -4.365, 13.675], [0.15, -2.036, 13.662], [4.208, -2.038, 13.63], [6.394, -2.035, 11.991], [0.052, -4.367, 11.86], [0.052, -7.844, 11.865], [2.427, -6.105, 11.874], [6.175, -0.014, 11.61], [2.087, -0.001, 11.612], [2.086, -4.069, 11.611], [6.176, -4.057, 11.61], [1.765, -2.035, 11.396], [4.13, -0.29, 11.393], [4.13, -3.779, 11.397], [5.944, -6.105, 11.312], [8.139, -6.105, 9.743], [4.013, -6.105, 9.701], [6.409, -3.755, 9.592], [6.409, -0.316, 9.592], [1.866, -7.838, 9.585], [1.866, -4.372, 9.586], [4.247, -2.035, 9.549], [0.141, -2.035, 9.475], [2.399, -2.035, 7.832], [4.136, -4.447, 7.738], [4.136, -7.763, 7.739], [6.572, -6.105, 7.79], [2.1, -8.119, 7.498], [2.1, -4.092, 7.498], [6.171, -0.013, 7.513], [6.171, -4.058, 7.513], [5.749, -2.035, 7.35], [0.062, -0.373, 7.348], [0.062, -3.698, 7.348], [1.788, -6.105, 7.154], [4.154, -6.105, 5.717], [7.92, -6.105, 5.688], [2.281, -3.724, 5.5], [2.281, -0.348, 5.5], [6.045, -7.808, 5.519], [6.045, -4.402, 5.519], [0.37, -2.035, 5.574], [4.061, -2.036, 5.59], [6.219, -10.173, 18.18], [4.136, -8.129, 18.157], [10.202, -10.174, 18.18], [8.208, -8.141, 18.177], [6.23, -6.101, 18.16], [4.138, -12.213, 18.167], [10.189, -6.099, 18.185], [8.207, -12.202, 18.178], [6.151, -12.215, 20.221], [4.125, -10.169, 20.229], [10.263, -12.199, 20.222], [8.212, -10.17, 20.289], [6.15, -8.128, 20.218], [4.134, -6.104, 20.229], [10.264, -8.143, 20.219], [8.2, -6.103, 20.288], [6.166, -10.17, 22.32], [4.127, -8.136, 22.32], [10.244, -10.17, 22.32], [8.205, -8.136, 22.32], [6.166, -6.101, 22.32], [4.127, -12.205, 22.32], [10.244, -6.101, 22.32], [8.205, -12.205, 22.32], [6.166, -12.205, 24.37], [4.127, -10.17, 24.37], [10.244, -12.205, 24.37], [8.205, -10.17, 24.37], [6.166, -8.136, 24.37], [4.127, -6.101, 24.37], [10.244, -8.136, 24.37], [8.205, -6.101, 24.37]]}, "run_times": ["search of a film's placings with PET-MAD (92 atoms): 49 s on 16 vCPUs (Intel Xeon).", "r²SCAN+rVV10 relaxation of a slab, 5 runs (32 to 92 atoms): 51 to 256 s each on 16 vCPUs (AMD EPYC, Intel Xeon).", "r²SCAN+rVV10 levels of a slab (92 atoms): 94 s on 16 vCPUs (Intel Xeon)."]}